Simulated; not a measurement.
{"formula": "CaCu8P4", "space_group": "I4/m", "property": "electric field gradients and quadrupole couplings", "method": {"name": "r²SCAN", "program": "dft", "known_error": "In our tests on 74 crystals, 83 quadrupole couplings of various elements lay typically 10% from the measured ones, and within 25% four times in five, though small ones can be far off."}, "notes": ["The gradients are for atoms at rest. Vzz is the tensor's principal value of largest size. A coupling is the size of eQVzz/h, for the isotope's tabulated quadrupole moment Q (Stone, IAEA, INDC(NDS)-0833, 2021). A site's number counts its element's sites in the structure's order."], "caution": "Some of these results are doubtful; see the notes after them.", "values": {"sites": {"Ca": {"Vzz_1e21_V_per_m2": 0.17, "asymmetry": 0.0, "isotope": "43Ca", "quadrupole_coupling_size_MHz": 0.163, "highest_NQR_line_MHz": 0.035}, "Cu1": {"Vzz_1e21_V_per_m2": 2.83, "asymmetry": 0.23, "Vzz_axis": "at right angles to c", "isotope": "63Cu", "quadrupole_coupling_size_MHz": 15.1, "highest_NQR_line_MHz": 7.6}, "Cu2": {"Vzz_1e21_V_per_m2": -1.77, "asymmetry": 0.04, "Vzz_axis": "at right angles to c", "isotope": "63Cu", "quadrupole_coupling_size_MHz": 9.4, "highest_NQR_line_MHz": 4.7}, "P": {"Vzz_1e21_V_per_m2": 1.33, "asymmetry": 0.43}}}, "structure": {"cell": {"a": 10.027, "c": 3.766}, "sites": [["Ca", "2a", 0, 0, 0], ["Cu", "8h", 0.0183, 0.3659, 0], ["Cu", "8h", 0.2255, 0.6655, 0], ["P", "8h", 0.2428, 0.4295, 0]], "relaxed_in": "r²SCAN", "starting_structure": "a guess, made by putting other elements into another crystal's structure, and relaxing or resizing it with learned potentials"}, "ground_state": {"method": "r²SCAN", "program": "dft", "energy_above_hull_meV_per_atom": 59, "magnetic_order": "none"}, "notes_on_the_results": {"notes": ["By Löwdin's projections, Cu1's d orbitals hold 9.74 electrons, and dxy + dx²−y² − (dxz + dyz)/2 − dz² is −0.07, with z along the axis of Vzz; Cu2's d orbitals hold 9.74 electrons, and dxy + dx²−y² − (dxz + dyz)/2 − dz² is +0.05, with z along the axis of Vzz. These counts move charge from anions to cations, so they compare only between sites with like neighbours, and to about 0.03 electron. A positive imbalance makes Vzz more positive, but uneven p orbitals, which aren't counted, often outweigh it.", "At Ca and P, a coarser mesh of k-points may change the gradient by up to a quarter, or by 0.04 × 10²¹ V/m² where it is small."]}, "run_times": {"this_property": ["r²SCAN single point with electric field gradients, 2 runs (13 atoms): 14 s (648 k-points) and 31 s (1,029 k-points) on 16 vCPUs.", "r²SCAN single point (13 atoms, 648 k-points): 23 s on 16 vCPUs (Intel Xeon).", "Together these used 18 vCPU-minutes."]}}